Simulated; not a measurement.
{"formula": "C10H12Cl2N2", "space_group": "P2_1/c", "property": "spin–orbit splittings at the band edges", "method": {"name": "r²SCAN with spin–orbit coupling", "program": "dft", "known_error": "In our tests on 11 semiconductors with no atom heavier than tellurium, r²SCAN's split-off energies were typically 5% under the measured ones (in Carrier and Wei, arXiv:cond-mat/0403409), while its gaps are usually too narrow, and its spin splittings have had only one test against measurement (Sakano et al., arXiv:1205.3005)."}, "notes": ["The bands, and so the gap, were made self-consistent with spin–orbit coupling, with no atom moved.", "The crystal has an inversion, which with time reversal keeps every level twofold, so no band's spins are split.", "Coordinates of k are in the reciprocal axes of the conventional cell.", "The remaining notes are on the crystal's structure and ground state.", "In a crystal of molecules, the gap in r²SCAN+rVV10 was typically 35 to 45% narrower than by G₀W₀ in our tests."], "structure": {"cell": {"a": 8.54, "b": 5.073, "c": 12.144, "beta": 102.38}, "sites": [["C", "4e", 0.0622, 0.1516, 0.3664], ["C", "4e", 0.0844, 0.5061, 0.5025], ["C", "4e", 0.1038, 0.6369, 0.1395], ["C", "4e", 0.1545, 0.332, 0.4358], ["C", "4e", 0.1734, 0.696, 0.5754], ["H", "4e", 0.1179, 0.0178, 0.3166], ["H", "4e", 0.1771, 0.4954, 0.1946], ["H", "4e", 0.2823, 0.1615, 0.9394], ["H", "4e", 0.369, 0.7437, 0.5], ["H", "4e", 0.396, 0.6264, 0.1284], ["H", "4e", 0.4068, 0.546, 0.6137], ["N", "4e", 0.3439, 0.7156, 0.5802], ["Cl", "4e", 0.445, 0.7172, 0.8518]], "relaxed_in": "r²SCAN+rVV10", "starting_structure": "a measured one from the Crystallography Open Database"}, "values": {"r²SCAN_gap_without_the_coupling_eV": 2.95, "r²SCAN_gap_with_the_coupling_eV": 2.95, "valence_top_at": "near k = (0.5, 0.5, −0.12)", "conduction_bottom_at": "near k = (0.5, 0.42, 0)", "valence_spin_splitting_meV": 0, "valence_spin_splitting_coefficient_α_eV_Å": 0, "conduction_spin_splitting_meV": 0, "conduction_spin_splitting_coefficient_α_eV_Å": 0}, "ground_state": {"method": "r²SCAN+rVV10", "program": "dft", "energy_above_hull_meV_per_atom": 150, "magnetic_order": "none"}, "notes_on_the_results": {"notes": ["Without the coupling, neither edge is a threefold level that lies clear of the other bands, so no split-off energy is given."]}, "run_times": {"this_property": ["r²SCAN single point (52 atoms, 18 k-points): 13 s on 4 vCPUs (AMD EPYC).", "r²SCAN single point (52 atoms, 80 k-points): 16 s on 16 vCPUs (Intel Xeon).", "r²SCAN single point with band energies, 4 runs (52 atoms, 18 k-points): from 8 s (bands at 15 k-points) to 18 s (bands at 48 k-points) on 16 vCPUs (AMD EPYC), summing to 54 s.", "r²SCAN+SOC single point with band energies (52 atoms, 18 k-points, with a search for the band edges over many further k-points): 14 s on 16 vCPUs (AMD EPYC).", "Together these used 23 vCPU-minutes."]}}